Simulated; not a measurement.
{"material": "Hf₅Sn₃ on GaAs(001)", "family": "metallic compounds on III–V and II–VI semiconductors", "design": {"semiconductor": "GaAs", "face": "(001)", "contact": "Hf5Sn3"}, "name": "Hf₅Sn₃ on GaAs(001)", "semiconductor": "GaAs", "semiconductor_face": "(001)", "contact": "Hf5Sn3", "contact_structure": "relaxed from COD 1523285", "contact_space_group": "P6_3/mcm", "spin": "none, so any magnetic order is left out", "terminating_element": null, "segregated_element": null, "method": "Periodic cells of alternating semiconductor and contact, each with two interfaces and its own orientation of the contact, which takes the strain. The learned potential PET-MAD chose each cell's endings and arrangement. Our DFT code then relaxed all but the semiconductor's middle in r²SCAN (PAW, 480 eV). A barrier joins r²SCAN's Fermi level to the bulk's HSE06 band edges through the electrostatic potential in that middle, with spin–orbit coupling in the valence edge. It and the interface energy are means of the cell's two interfaces. The interface energy is against the bulk semiconductor and the strained contact, whose strain energy is the learned potential's, at the chemical potentials given, and against the pure element for any added atoms. A relaxation has settled once its forces are under 0.12 eV/Å and the next step promises under 0.03 eV, or once they are under 0.35 eV/Å and two steps have gained under 0.03 eV.", "check_against_measurements": {"summary": "This method failed its comparison with measurements on such contacts. Against 47 published barriers of cleanly laid contacts on III–V crystals, nearly all pure metals and two on an antimony-covered face, it was 0.30 eV off (root mean square), and 0.19 eV too low on average. The difference between two contacts on one crystal was 0.22 eV off, which is worse than the 0.17 eV of predicting none, though the difference between two semiconductors under one metal did beat that. These compounds, the ordered alloys and interface energies are unchecked. So these values are this method's, and aren't known to be a real contact's.", "properties": {}}, "notes": ["arsenic's chemical potential is against its layers as r²SCAN relaxed them, which lie much further apart than in grey arsenic", "every interface is clean and at 0 K; the search lets the outer 3 to 4 Å of each crystal mix, which for a reactive metal can take up most or all of the contact, as that may be only 11 Å thick", "the search is short and can miss the lowest arrangement, and the barriers have no image lowering or band bending", "the k-mesh is shifted to leave out the zone's centre, so states at a band's very edge aren't sampled; a negative barrier means that the Fermi level lies in the band, and its size is rough", "VASP supplied the band edges' small steps from the k-mesh to the true extrema, and the spin–orbit shift"], "caution": "Some of these results are doubtful; see the notes after them.", "electron_barrier_eV": 0.65, "hole_barrier_eV": 0.57, "hse06_band_gap_eV": 1.23, "interface_energy_J_per_m2": 0.01, "values_are": "means over the cells", "cells_without_a_result": 0, "barrier_standard_error_eV": 0.13, "barrier_standard_error_is": "from the difference between a cell's two interfaces", "chemical_potentials_against_the_elements_eV": {"Ga": -0.45, "As": -0.45, "Hf": -0.38, "Sn": -0.64}, "cells": [{"contact_face": "(10-10)", "contact_strains_percent": [5.4, -4.6], "area_angstrom2": 96.5, "formula": "As55Ga49Hf40Sn16", "electron_barrier_eV": 0.59, "hole_barrier_eV": 0.64, "interface_energy_J_per_m2": -0.15, "rough_electron_barriers_at_the_semiconductors_upper_and_lower_faces_from_the_field_in_its_middle_eV": [0.35, 0.83], "k_mesh": [4, 2, 1], "largest_force_eV_per_angstrom": 0.084, "relaxation_settled": true, "thickest_mixed_layer_angstrom": 4.1, "contact_atoms": 56, "contact_atoms_over_3.6_angstrom_from_the_semiconductors": 23, "structure_from_the_learned_potential": {"lattice_angstrom": [[8.019, 0.0, 0.0], [0.0, 12.029, 0.0], [0.747, 0.833, 36.771]], "species": ["Sn", "Hf", "Hf", "Sn", "Hf", "Hf", "Sn", "Sn", "Ga", "Hf", "Hf", "Hf", "Hf", "Hf", "Hf", "Hf", "Hf", "As", "As", "As", "As", "As", "As", "Ga", "Hf", "Ga", "Ga", "Ga", "Ga", "Ga", "As", "As", "As", "As", "As", "As", "Ga", "Ga", "Ga", "Ga", "Ga", "Ga", "As", "As", "As", "As", "As", "As", "Ga", "Ga", "Ga", "Ga", "Ga", "Ga", "As", "As", "As", "As", "As", "As", "Ga", "Ga", "Ga", "Ga", "Ga", "Ga", "As", "As", "As", "As", "As", "As", "Ga", "Ga", "Ga", "Ga", "Ga", "Ga", "As", "As", "As", "As", "As", "As", "Ga", "Ga", "Ga", "Ga", "Ga", "Ga", "As", "As", "As", "As", "As", "As", "Ga", "Ga", "Ga", "Ga", "Ga", "Ga", "As", "As", "As", "As", "As", "As", "Ga", "Ga", "Ga", "Ga", "Ga", "Ga", "As", "As", "As", "As", "As", "Hf", "Hf", "Hf", "Hf", "Hf", "Hf", "Hf", "As", "Sn", "Hf", "As", "Sn", "Sn", "Sn", "Hf", "Hf", "Hf", "Hf", "Hf", "Hf", "Hf", "Hf", "Hf", "Hf", "Hf", "Sn", "Sn", "Sn", "Sn", "Sn", "Sn", "Sn", "Sn", "Hf", "Hf", "Hf", "Hf", "Hf", "Hf", "Hf", "Hf"], "cartesian_positions_angstrom": [[2.352, 4.212, -14.988], [7.458, 4.328, -14.979], [3.812, 7.496, -14.927], [0.863, 7.2, -14.901], [3.444, 1.305, -14.91], [7.436, 9.928, -14.873], [2.379, 10.298, -14.789], [0.404, 1.249, -14.75], [5.727, 11.959, -14.614], [4.822, 4.874, -13.634], [6.623, 7.35, -13.137], [5.987, 2.141, -12.78], [4.556, 10.232, -12.744], [1.86, 5.77, -12.551], [1.728, 2.712, -12.551], [1.576, 8.702, -12.428], [1.329, 11.648, -12.373], [7.306, 4.659, -12.284], [4.091, 7.478, -12.221], [3.722, 0.775, -12.158], [7.177, 9.848, -12.046], [3.613, 4.068, -11.242], [7.982, 1.418, -11.017], [7.987, 6.833, -10.802], [5.476, 5.809, -10.49], [2.792, 10.13, -10.248], [5.467, 10.036, -9.911], [5.796, 1.971, -9.883], [2.071, 5.896, -9.745], [1.99, 2.161, -9.696], [5.944, 7.915, -8.712], [2.109, 8.127, -8.67], [2.186, 11.994, -8.604], [5.979, 4.046, -8.502], [6.019, 11.973, -8.514], [1.932, 4.05, -8.204], [-0.011, 8.056, -7.264], [0.076, 11.973, -7.194], [4.044, 8.039, -7.113], [4.082, -0.023, -7.043], [4.046, 4.004, -6.994], [7.883, 4.014, -6.963], [4.018, 1.983, -5.637], [4.013, 6.043, -5.656], [4.015, 10.005, -5.654], [8.017, 1.941, -5.684], [8.007, 6.09, -5.692], [8.026, 10.0, -5.726], [6.015, 10.024, -4.253], [6.015, 2.005, -4.253], [6.015, 6.015, -4.253], [2.005, 10.024, -4.253], [2.005, 2.005, -4.253], [2.005, 6.015, -4.253], [6.015, 0.0, -2.835], [6.015, 4.01, -2.835], [6.015, 8.019, -2.835], [2.005, 12.029, -2.835], [2.005, 4.01, -2.835], [2.005, 8.019, -2.835], [0.0, 8.019, -1.418], [0.0, 0.0, -1.418], [0.0, 4.01, -1.418], [4.01, 8.019, -1.418], [4.01, 0.0, -1.418], [4.01, 4.01, -1.418], [0.0, 10.024, 0.0], [0.0, 2.005, 0.0], [0.0, 6.015, 0.0], [4.01, 10.024, 0.0], [4.01, 2.005, 0.0], [4.01, 6.015, 0.0], [2.005, 6.015, 1.418], [2.005, 10.024, 1.418], [2.005, 2.005, 1.418], [6.015, 6.015, 1.418], [6.015, 10.024, 1.418], [6.015, 2.005, 1.418], [2.005, 8.019, 2.835], [2.005, 12.029, 2.835], [2.005, 4.01, 2.835], [6.015, 8.019, 2.835], [6.015, 12.029, 2.835], [6.015, 4.01, 2.835], [4.01, 4.01, 4.253], [4.01, 8.019, 4.253], [4.01, 0.0, 4.253], [8.019, 4.01, 4.253], [8.019, 8.019, 4.253], [8.019, 0.0, 4.253], [4.048, 6.004, 5.657], [4.021, 10.023, 5.686], [3.963, 2.009, 5.752], [8.031, 6.03, 5.663], [8.039, 10.011, 5.675], [7.98, 2.007, 5.676], [2.042, 6.009, 7.027], [6.04, 10.035, 7.078], [2.014, 9.97, 7.093], [6.037, 6.043, 7.094], [6.013, 2.074, 7.131], [1.9, 2.016, 7.156], [1.834, 11.956, 8.532], [2.211, 7.949, 8.501], [6.089, 0.004, 8.541], [1.784, 4.094, 8.55], [6.114, 8.064, 8.566], [6.091, 4.077, 8.582], [3.908, 4.187, 9.63], [3.937, 0.103, 9.668], [0.195, 7.305, 9.669], [4.204, 8.001, 10.102], [7.964, 11.584, 10.15], [0.002, 4.741, 10.23], [4.054, 2.15, 10.941], [4.154, 5.659, 11.594], [0.341, 1.675, 11.781], [3.615, 10.846, 11.893], [0.653, 8.455, 11.901], [6.194, 3.515, 11.912], [6.64, 6.598, 11.974], [6.17, 9.56, 11.949], [5.923, 0.472, 12.032], [3.236, 8.165, 12.617], [1.019, 10.999, 12.689], [2.806, 1.394, 13.084], [2.14, 3.547, 14.36], [7.202, 4.943, 14.318], [4.219, 5.103, 14.359], [2.211, 6.716, 14.552], [5.447, 8.068, 14.411], [5.311, 2.029, 14.459], [6.854, 11.101, 14.483], [0.142, 1.879, 14.52], [0.3, 8.388, 14.587], [3.941, 10.888, 14.621], [3.262, 2.073, 16.403], [3.346, 8.217, 16.424], [1.176, 11.148, 16.178], [1.185, 5.067, 16.372], [6.216, 0.571, 16.989], [6.292, 6.577, 16.83], [6.252, 3.565, 16.874], [6.19, 9.598, 16.912], [3.742, 11.162, 17.481], [3.831, 5.07, 17.356], [0.664, 2.01, 17.397], [0.672, 8.183, 17.487], [4.65, 2.122, 18.982], [4.77, 8.057, 18.987], [7.84, 11.033, 18.949], [7.808, 5.114, 18.933], [2.185, 3.562, 19.426], [2.314, 9.616, 19.519], [2.21, 0.597, 19.56], [2.265, 6.592, 19.368], [7.259, 2.158, 19.932], [7.311, 7.992, 20.214], [5.26, 11.221, 20.112], [5.243, 5.073, 19.974]]}, "structure_relaxed_in_r2scan": {"lattice_angstrom": [[8.019, 0.0, 0.0], [0.0, 12.029, 0.0], [0.768, 0.84, 36.815]], "species": ["Sn", "Hf", "Hf", "Sn", "Hf", "Hf", "Sn", "Sn", "Ga", "Hf", "Hf", "Hf", "Hf", "Hf", "Hf", "Hf", "Hf", "As", "As", "As", "As", "As", "As", "Ga", "Hf", "Ga", "Ga", "Ga", "Ga", "Ga", "As", "As", "As", "As", "As", "As", "Ga", "Ga", "Ga", "Ga", "Ga", "Ga", "As", "As", "As", "As", "As", "As", "Ga", "Ga", "Ga", "Ga", "Ga", "Ga", "As", "As", "As", "As", "As", "As", "Ga", "Ga", "Ga", "Ga", "Ga", "Ga", "As", "As", "As", "As", "As", "As", "Ga", "Ga", "Ga", "Ga", "Ga", "Ga", "As", "As", "As", "As", "As", "As", "Ga", "Ga", "Ga", "Ga", "Ga", "Ga", "As", "As", "As", "As", "As", "As", "Ga", "Ga", "Ga", "Ga", "Ga", "Ga", "As", "As", "As", "As", "As", "As", "Ga", "Ga", "Ga", "Ga", "Ga", "Ga", "As", "As", "As", "As", "As", "Hf", "Hf", "Hf", "Hf", "Hf", "Hf", "Hf", "As", "Sn", "Hf", "As", "Sn", "Sn", "Sn", "Hf", "Hf", "Hf", "Hf", "Hf", "Hf", "Hf", "Hf", "Hf", "Hf", "Hf", "Sn", "Sn", "Sn", "Sn", "Sn", "Sn", "Sn", "Sn", "Hf", "Hf", "Hf", "Hf", "Hf", "Hf", "Hf", "Hf"], "cartesian_positions_angstrom": [[2.37, 4.186, -14.963], [7.482, 4.331, -14.993], [3.821, 7.519, -14.938], [0.864, 7.165, -14.863], [3.405, 1.27, -14.978], [7.414, 9.886, -14.84], [2.354, 10.286, -14.769], [0.383, 1.198, -14.73], [5.683, 11.947, -14.571], [4.835, 4.942, -13.698], [6.634, 7.36, -13.105], [5.944, 2.251, -12.773], [4.521, 10.182, -12.726], [1.922, 5.723, -12.52], [1.734, 2.686, -12.548], [1.555, 8.675, -12.398], [1.285, 11.632, -12.306], [7.308, 4.663, -12.297], [4.087, 7.473, -12.213], [3.707, 0.713, -12.221], [7.15, 9.866, -12.006], [3.796, 3.905, -11.382], [7.938, 1.467, -11.011], [8.025, 6.767, -10.809], [5.454, 5.775, -10.499], [2.822, 10.124, -10.247], [5.455, 9.994, -9.906], [5.762, 1.985, -9.873], [2.184, 5.99, -9.749], [1.974, 2.154, -9.71], [5.906, 7.883, -8.695], [2.089, 8.179, -8.629], [2.142, 11.996, -8.605], [6.011, 4.026, -8.5], [5.981, 11.963, -8.515], [1.972, 4.08, -8.252], [-0.053, 8.066, -7.266], [0.041, 11.984, -7.188], [4.038, 8.051, -7.097], [4.046, -0.013, -7.039], [4.066, 4.005, -7.009], [7.928, 4.019, -6.982], [4.018, 1.991, -5.632], [4.009, 6.043, -5.655], [4.012, 10.019, -5.638], [8.02, 1.951, -5.681], [8.011, 6.091, -5.693], [8.017, 10.008, -5.715], [6.015, 10.024, -4.253], [6.015, 2.005, -4.253], [6.015, 6.015, -4.253], [2.005, 10.024, -4.253], [2.005, 2.005, -4.253], [2.005, 6.015, -4.253], [6.015, 0.0, -2.835], [6.015, 4.01, -2.835], [6.015, 8.019, -2.835], [2.005, 12.029, -2.835], [2.005, 4.01, -2.835], [2.005, 8.019, -2.835], [0.0, 8.019, -1.418], [0.0, 0.0, -1.418], [0.0, 4.01, -1.418], [4.01, 8.019, -1.418], [4.01, 0.0, -1.418], [4.01, 4.01, -1.418], [0.0, 10.024, 0.0], [0.0, 2.005, 0.0], [0.0, 6.015, 0.0], [4.01, 10.024, 0.0], [4.01, 2.005, 0.0], [4.01, 6.015, 0.0], [2.005, 6.015, 1.418], [2.005, 10.024, 1.418], [2.005, 2.005, 1.418], [6.015, 6.015, 1.418], [6.015, 10.024, 1.418], [6.015, 2.005, 1.418], [2.005, 8.019, 2.835], [2.005, 12.029, 2.835], [2.005, 4.01, 2.835], [6.015, 8.019, 2.835], [6.015, 12.029, 2.835], [6.015, 4.01, 2.835], [4.01, 4.01, 4.253], [4.01, 8.019, 4.253], [4.01, 0.0, 4.253], [8.019, 4.01, 4.253], [8.019, 8.019, 4.253], [8.019, 0.0, 4.253], [4.023, 6.015, 5.644], [4.009, 10.026, 5.678], [3.968, 2.013, 5.734], [8.025, 6.035, 5.651], [8.033, 10.012, 5.664], [7.996, 2.008, 5.673], [2.025, 6.008, 7.035], [6.032, 10.034, 7.061], [2.003, 9.978, 7.094], [6.017, 6.06, 7.052], [6.015, 2.063, 7.113], [1.922, 2.034, 7.161], [1.87, 11.975, 8.522], [2.142, 7.953, 8.502], [6.099, -0.01, 8.514], [1.784, 4.1, 8.565], [6.059, 8.081, 8.554], [6.063, 4.101, 8.488], [3.937, 4.209, 9.656], [3.972, 0.051, 9.712], [0.117, 7.305, 9.687], [4.135, 8.0, 10.125], [7.991, 11.547, 10.119], [-0.1, 4.699, 10.165], [4.138, 2.146, 10.928], [4.21, 5.623, 11.646], [0.353, 1.637, 11.844], [3.596, 10.826, 11.943], [0.676, 8.403, 11.927], [6.259, 3.45, 12.052], [6.66, 6.572, 12.02], [6.174, 9.523, 11.887], [5.945, 0.426, 12.053], [3.249, 8.163, 12.676], [1.014, 10.964, 12.627], [2.821, 1.363, 13.052], [2.18, 3.485, 14.406], [7.192, 4.992, 14.382], [4.254, 5.048, 14.391], [2.232, 6.644, 14.562], [5.46, 8.077, 14.437], [5.292, 2.005, 14.487], [6.916, 11.057, 14.491], [0.148, 1.902, 14.595], [0.299, 8.294, 14.623], [4.005, 10.967, 14.655], [3.243, 1.95, 16.429], [3.332, 8.228, 16.406], [1.204, 11.156, 16.232], [1.189, 5.015, 16.4], [6.242, 0.537, 16.98], [6.298, 6.576, 16.849], [6.246, 3.546, 16.872], [6.215, 9.588, 16.941], [3.768, 11.121, 17.541], [3.827, 5.071, 17.422], [0.658, 2.03, 17.484], [0.684, 8.172, 17.534], [4.66, 2.092, 18.97], [4.769, 8.026, 19.009], [7.844, 11.022, 19.013], [7.808, 5.081, 18.951], [2.202, 3.542, 19.519], [2.325, 9.601, 19.609], [2.216, 0.58, 19.611], [2.253, 6.574, 19.438], [7.232, 2.185, 20.029], [7.33, 7.924, 20.258], [5.268, 11.249, 20.181], [5.24, 5.038, 19.992]]}}, {"contact_face": "(10-10)", "contact_strains_percent": [1.2, -0.6], "area_angstrom2": 96.5, "formula": "As52Ga48Hf52Sn28", "electron_barrier_eV": 0.72, "hole_barrier_eV": 0.51, "interface_energy_J_per_m2": 0.17, "rough_electron_barriers_at_the_semiconductors_upper_and_lower_faces_from_the_field_in_its_middle_eV": [0.62, 0.81], "k_mesh": [6, 2, 1], "largest_force_eV_per_angstrom": 0.108, "relaxation_settled": true, "thickest_mixed_layer_angstrom": 3.6, "contact_atoms": 80, "contact_atoms_over_3.6_angstrom_from_the_semiconductors": 53, "structure_from_the_learned_potential": {"lattice_angstrom": [[4.01, 4.01, 0.0], [-12.029, 12.029, 0.0], [-2.572, 5.005, 41.468]], "species": ["Sn", "Sn", "Sn", "Sn", "Hf", "Hf", "Hf", "Hf", "Hf", "Hf", "Hf", "Hf", "Hf", "Hf", "Hf", "Hf", "Sn", "Sn", "Sn", "As", "Sn", "As", "As", "As", "Ga", "Ga", "Ga", "Ga", "Ga", "Ga", "As", "As", "As", "As", "As", "As", "Ga", "Ga", "Ga", "Ga", "Ga", "Ga", "As", "As", "As", "As", "As", "As", "Ga", "Ga", "Ga", "Ga", "Ga", "Ga", "As", "As", "As", "As", "As", "As", "Ga", "Ga", "Ga", "Ga", "Ga", "Ga", "As", "As", "As", "As", "As", "As", "Ga", "Ga", "Ga", "Ga", "Ga", "Ga", "As", "As", "As", "As", "As", "As", "Ga", "Ga", "Ga", "Ga", "Ga", "Ga", "As", "As", "As", "As", "As", "As", "Ga", "Ga", "Ga", "Ga", "Ga", "Ga", "As", "As", "As", "As", "As", "As", "Ga", "Ga", "Ga", "Ga", "Ga", "Ga", "Hf", "As", "Hf", "As", "As", "As", "As", "Hf", "Hf", "Hf", "Hf", "Hf", "Hf", "As", "Sn", "Hf", "Hf", "Sn", "Sn", "Hf", "Sn", "Hf", "Hf", "Hf", "Hf", "Hf", "Hf", "Hf", "Hf", "Hf", "Sn", "Sn", "Sn", "Sn", "Sn", "Sn", "Sn", "Sn", "Hf", "Hf", "Hf", "Hf", "Hf", "Hf", "Hf", "Hf", "Hf", "Hf", "Hf", "Hf", "Sn", "Sn", "Sn", "Sn", "Hf", "Hf", "Hf", "Hf", "Hf", "Hf", "Hf", "Hf", "Sn", "Sn", "Sn", "Sn"], "cartesian_positions_angstrom": [[-8.596, 10.251, -15.262], [-2.596, 4.239, -15.262], [1.831, 3.834, -15.249], [-4.186, 9.864, -15.208], [-3.385, 7.042, -14.656], [-1.377, 9.054, -14.635], [-7.406, 15.052, -14.638], [-9.415, 13.058, -14.626], [-0.608, 2.277, -14.211], [-0.167, 5.807, -14.198], [-6.59, 8.269, -14.159], [-6.181, 11.858, -14.132], [-8.984, 10.586, -12.454], [-2.899, 4.626, -12.418], [2.112, 3.488, -12.375], [-3.864, 9.589, -12.309], [-11.174, 12.697, -12.192], [-1.733, 7.426, -12.185], [-5.001, 6.734, -12.12], [1.616, 6.071, -12.122], [-7.794, 13.413, -12.086], [-4.359, 12.104, -12.077], [-0.396, 4.041, -12.078], [-6.45, 10.075, -12.052], [-9.821, 13.855, -10.073], [-9.872, 9.958, -9.979], [-2.466, 9.955, -9.867], [-1.376, 6.116, -9.813], [-5.278, 9.906, -9.752], [1.114, 6.015, -9.639], [2.002, 3.933, -8.639], [-2.073, 4.056, -8.572], [-5.965, 11.976, -8.544], [-9.994, 11.97, -8.52], [-6.039, 7.958, -8.492], [-2.002, 8.038, -8.42], [-0.017, 3.945, -7.163], [-0.014, 0.028, -7.141], [-7.987, 12.001, -7.102], [-4.029, 7.97, -7.06], [-8.022, 8.054, -7.059], [-4.009, 4.077, -7.044], [-8.017, 10.035, -5.649], [-8.013, 14.041, -5.711], [-4.007, 6.025, -5.612], [-4.015, 10.021, -5.677], [-0.01, 1.996, -5.681], [0.008, 5.99, -5.717], [-6.015, 6.015, -4.253], [-6.015, 10.024, -4.253], [-2.005, 2.005, -4.253], [-2.005, 6.015, -4.253], [-10.024, 10.024, -4.253], [-10.024, 14.034, -4.253], [-6.015, 8.019, -2.835], [-6.015, 12.029, -2.835], [-2.005, 4.01, -2.835], [-2.005, 8.019, -2.835], [-10.024, 12.029, -2.835], [2.005, 4.01, -2.835], [-4.01, 4.01, -1.418], [-4.01, 8.019, -1.418], [0.0, 0.0, -1.418], [0.0, 4.01, -1.418], [-8.019, 8.019, -1.418], [-8.019, 12.029, -1.418], [-4.01, 6.015, 0.0], [-4.01, 10.024, 0.0], [0.0, 2.005, 0.0], [0.0, 6.015, 0.0], [-8.019, 10.024, 0.0], [-8.019, 14.034, 0.0], [-2.005, 2.005, 1.418], [-2.005, 6.015, 1.418], [-10.024, 10.024, 1.418], [2.005, 2.005, 1.418], [-6.015, 6.015, 1.418], [-6.015, 10.024, 1.418], [-2.005, 4.01, 2.835], [-2.005, 8.019, 2.835], [-10.024, 12.029, 2.835], [2.005, 4.01, 2.835], [-6.015, 8.019, 2.835], [-6.015, 12.029, 2.835], [0.0, 0.0, 4.253], [0.0, 4.01, 4.253], [-8.019, 8.019, 4.253], [-8.019, 12.029, 4.253], [-4.01, 4.01, 4.253], [-4.01, 8.019, 4.253], [0.029, 2.006, 5.624], [-0.02, 6.013, 5.649], [-8.017, 10.024, 5.754], [-7.99, 14.029, 5.673], [-4.054, 6.013, 5.678], [-4.039, 10.031, 5.689], [-1.984, 2.001, 6.981], [-10.009, 13.969, 7.042], [-2.038, 6.074, 7.051], [-6.065, 6.044, 7.116], [-6.046, 14.033, 7.184], [-5.981, 10.026, 7.206], [2.184, 3.998, 8.347], [-1.954, 4.008, 8.39], [-2.127, 8.026, 8.526], [-10.023, 12.073, 8.586], [-5.969, 7.985, 8.642], [-6.001, 12.048, 8.701], [-0.061, 7.688, 9.725], [-8.086, 11.538, 9.962], [-7.938, 8.578, 9.982], [-0.021, 0.38, 9.98], [0.922, 4.844, 10.229], [-4.011, 7.702, 10.237], [-1.362, 3.246, 10.819], [-10.774, 10.802, 11.93], [-6.034, 12.099, 11.96], [-5.332, 9.39, 11.989], [1.068, 2.941, 12.006], [-2.542, 5.189, 12.027], [-1.541, 8.833, 12.056], [-0.075, 6.438, 12.17], [-8.039, 10.084, 12.245], [-2.97, 10.96, 12.578], [-9.132, 13.138, 12.692], [-0.653, 0.745, 12.686], [-3.667, 7.387, 13.028], [-8.957, 15.009, 14.634], [-2.366, 2.401, 14.528], [0.488, 3.494, 14.604], [-0.528, 8.611, 14.573], [-4.378, 12.377, 14.613], [-7.528, 11.728, 14.628], [-10.376, 10.602, 14.652], [-1.598, 5.757, 14.658], [-5.503, 9.51, 14.68], [-0.665, 0.874, 16.447], [-6.674, 6.751, 16.311], [-9.278, 13.202, 16.488], [-3.269, 7.332, 16.39], [-7.978, 10.044, 17.048], [-1.942, 4.027, 17.005], [-5.976, 12.045, 17.084], [0.084, 6.032, 17.081], [-10.822, 10.822, 17.523], [-4.776, 4.844, 17.446], [0.894, 3.247, 17.502], [-5.148, 9.23, 17.495], [-8.148, 12.204, 19.083], [-2.141, 6.206, 19.007], [-1.756, 1.876, 19.069], [-7.765, 7.833, 19.005], [-8.972, 15.058, 19.465], [-2.941, 9.025, 19.437], [-10.971, 13.051, 19.46], [-4.95, 7.024, 19.436], [-0.221, 4.338, 20.142], [-6.228, 10.297, 20.101], [-9.675, 9.728, 20.147], [-3.702, 3.76, 20.084], [-8.475, 12.55, 21.911], [-2.446, 6.52, 21.868], [-1.434, 1.518, 21.905], [-7.459, 7.532, 21.867], [1.415, 2.679, 21.877], [-4.595, 8.68, 21.856], [-11.318, 11.39, 21.872], [-5.309, 5.378, 21.858], [-3.674, 3.744, 23.593], [-9.703, 9.78, 23.629], [-0.22, 4.301, 23.604], [-6.234, 10.326, 23.588], [-10.964, 13.045, 24.285], [-4.956, 7.033, 24.271], [-8.955, 15.05, 24.291], [-2.952, 9.039, 24.276], [-1.79, 1.86, 24.742], [-7.807, 7.888, 24.712], [-2.104, 6.182, 24.719], [-8.118, 12.202, 24.74]]}, "structure_relaxed_in_r2scan": {"lattice_angstrom": [[4.01, 4.01, 0.0], [-12.029, 12.029, 0.0], [-2.606, 5.041, 41.526]], "species": ["Sn", "Sn", "Sn", "Sn", "Hf", "Hf", "Hf", "Hf", "Hf", "Hf", "Hf", "Hf", "Hf", "Hf", "Hf", "Hf", "Sn", "Sn", "Sn", "As", "Sn", "As", "As", "As", "Ga", "Ga", "Ga", "Ga", "Ga", "Ga", "As", "As", "As", "As", "As", "As", "Ga", "Ga", "Ga", "Ga", "Ga", "Ga", "As", "As", "As", "As", "As", "As", "Ga", "Ga", "Ga", "Ga", "Ga", "Ga", "As", "As", "As", "As", "As", "As", "Ga", "Ga", "Ga", "Ga", "Ga", "Ga", "As", "As", "As", "As", "As", "As", "Ga", "Ga", "Ga", "Ga", "Ga", "Ga", "As", "As", "As", "As", "As", "As", "Ga", "Ga", "Ga", "Ga", "Ga", "Ga", "As", "As", "As", "As", "As", "As", "Ga", "Ga", "Ga", "Ga", "Ga", "Ga", "As", "As", "As", "As", "As", "As", "Ga", "Ga", "Ga", "Ga", "Ga", "Ga", "Hf", "As", "Hf", "As", "As", "As", "As", "Hf", "Hf", "Hf", "Hf", "Hf", "Hf", "As", "Sn", "Hf", "Hf", "Sn", "Sn", "Hf", "Sn", "Hf", "Hf", "Hf", "Hf", "Hf", "Hf", "Hf", "Hf", "Hf", "Sn", "Sn", "Sn", "Sn", "Sn", "Sn", "Sn", "Sn", "Hf", "Hf", "Hf", "Hf", "Hf", "Hf", "Hf", "Hf", "Hf", "Hf", "Hf", "Hf", "Sn", "Sn", "Sn", "Sn", "Hf", "Hf", "Hf", "Hf", "Hf", "Hf", "Hf", "Hf", "Sn", "Sn", "Sn", "Sn"], "cartesian_positions_angstrom": [[-8.568, 10.208, -15.348], [-2.602, 4.204, -15.381], [1.872, 3.792, -15.336], [-4.162, 9.795, -15.261], [-3.352, 6.971, -14.674], [-1.371, 9.007, -14.636], [-7.357, 14.978, -14.715], [-9.383, 13.023, -14.702], [-0.622, 2.308, -14.288], [-0.13, 5.735, -14.239], [-6.601, 8.229, -14.17], [-6.136, 11.786, -14.153], [-8.947, 10.557, -12.542], [-2.878, 4.565, -12.541], [2.128, 3.43, -12.451], [-3.886, 9.544, -12.326], [-11.143, 12.686, -12.311], [-1.722, 7.35, -12.212], [-4.998, 6.659, -12.135], [1.646, 6.013, -12.099], [-7.765, 13.381, -12.141], [-4.346, 12.067, -12.082], [-0.377, 3.991, -12.05], [-6.462, 10.027, -12.02], [-9.838, 13.94, -10.065], [-9.873, 10.006, -10.002], [-2.492, 9.963, -9.865], [-1.377, 6.123, -9.77], [-5.247, 9.956, -9.73], [1.102, 6.005, -9.578], [1.989, 3.942, -8.551], [-2.05, 4.056, -8.544], [-5.967, 12.02, -8.549], [-10.005, 12.018, -8.528], [-6.045, 7.979, -8.499], [-2.013, 8.057, -8.401], [-0.022, 3.954, -7.107], [-0.006, 0.03, -7.116], [-7.996, 12.022, -7.112], [-4.045, 7.98, -7.057], [-8.024, 8.077, -7.056], [-4.002, 4.088, -7.042], [-8.018, 10.057, -5.648], [-8.009, 14.044, -5.702], [-4.008, 6.035, -5.606], [-4.019, 10.035, -5.679], [-0.012, 1.994, -5.655], [0.004, 6.01, -5.699], [-6.015, 6.015, -4.253], [-6.015, 10.024, -4.253], [-2.005, 2.005, -4.253], [-2.005, 6.015, -4.253], [-10.024, 10.024, -4.253], [-10.024, 14.034, -4.253], [-6.015, 8.019, -2.835], [-6.015, 12.029, -2.835], [-2.005, 4.01, -2.835], [-2.005, 8.019, -2.835], [-10.024, 12.029, -2.835], [2.005, 4.01, -2.835], [-4.01, 4.01, -1.418], [-4.01, 8.019, -1.418], [0.0, 0.0, -1.418], [0.0, 4.01, -1.418], [-8.019, 8.019, -1.418], [-8.019, 12.029, -1.418], [-4.01, 6.015, 0.0], [-4.01, 10.024, 0.0], [0.0, 2.005, 0.0], [0.0, 6.015, 0.0], [-8.019, 10.024, 0.0], [-8.019, 14.034, 0.0], [-2.005, 2.005, 1.418], [-2.005, 6.015, 1.418], [-10.024, 10.024, 1.418], [2.005, 2.005, 1.418], [-6.015, 6.015, 1.418], [-6.015, 10.024, 1.418], [-2.005, 4.01, 2.835], [-2.005, 8.019, 2.835], [-10.024, 12.029, 2.835], [2.005, 4.01, 2.835], [-6.015, 8.019, 2.835], [-6.015, 12.029, 2.835], [0.0, 0.0, 4.253], [0.0, 4.01, 4.253], [-8.019, 8.019, 4.253], [-8.019, 12.029, 4.253], [-4.01, 4.01, 4.253], [-4.01, 8.019, 4.253], [0.029, 2.005, 5.633], [0.0, 6.015, 5.642], [-8.005, 10.02, 5.729], [-7.998, 14.039, 5.668], [-4.039, 6.01, 5.666], [-4.017, 10.027, 5.681], [-1.978, 2.001, 7.005], [-10.01, 14.018, 7.056], [-2.016, 6.045, 7.029], [-6.038, 6.042, 7.108], [-6.033, 14.041, 7.15], [-5.972, 9.994, 7.179], [2.122, 4.023, 8.404], [-1.893, 4.014, 8.41], [-2.09, 8.005, 8.479], [-9.96, 12.08, 8.544], [-5.968, 7.972, 8.634], [-5.986, 12.032, 8.615], [-0.006, 7.678, 9.648], [-8.022, 11.487, 9.936], [-7.978, 8.561, 9.968], [0.043, 0.303, 9.908], [0.968, 4.852, 10.4], [-3.977, 7.709, 10.192], [-1.409, 3.334, 10.926], [-10.75, 10.785, 11.954], [-6.061, 12.081, 12.074], [-5.391, 9.373, 12.016], [1.041, 2.795, 11.996], [-2.604, 5.193, 12.151], [-1.551, 8.969, 12.023], [-0.186, 6.589, 12.15], [-8.052, 10.059, 12.22], [-3.064, 10.948, 12.651], [-9.134, 13.066, 12.701], [-0.665, 0.656, 12.558], [-3.676, 7.472, 12.982], [-9.011, 14.995, 14.565], [-2.33, 2.407, 14.416], [0.459, 3.539, 14.575], [-0.463, 8.687, 14.528], [-4.438, 12.426, 14.661], [-7.56, 11.661, 14.66], [-10.424, 10.619, 14.672], [-1.583, 5.849, 14.648], [-5.534, 9.502, 14.7], [-0.65, 0.867, 16.347], [-6.669, 6.715, 16.232], [-9.338, 13.187, 16.429], [-3.342, 7.335, 16.342], [-8.006, 10.034, 17.102], [-1.938, 4.026, 16.896], [-6.014, 12.038, 17.126], [0.109, 6.021, 17.003], [-10.851, 10.828, 17.544], [-4.776, 4.813, 17.42], [0.873, 3.233, 17.495], [-5.173, 9.229, 17.521], [-8.208, 12.231, 19.074], [-2.143, 6.173, 18.941], [-1.744, 1.876, 18.981], [-7.763, 7.785, 18.992], [-9.008, 15.072, 19.481], [-2.932, 8.984, 19.412], [-11.002, 13.059, 19.462], [-4.946, 6.993, 19.409], [-0.201, 4.343, 20.13], [-6.282, 10.308, 20.125], [-9.685, 9.702, 20.152], [-3.711, 3.725, 20.066], [-8.441, 12.524, 21.933], [-2.408, 6.476, 21.84], [-1.509, 1.553, 21.854], [-7.488, 7.541, 21.886], [1.406, 2.648, 21.889], [-4.588, 8.646, 21.823], [-11.341, 11.408, 21.868], [-5.324, 5.378, 21.838], [-3.652, 3.725, 23.552], [-9.718, 9.749, 23.608], [-0.257, 4.307, 23.579], [-6.275, 10.327, 23.517], [-10.958, 13.017, 24.306], [-4.967, 7.024, 24.258], [-8.947, 15.014, 24.302], [-2.962, 9.03, 24.262], [-1.777, 1.824, 24.74], [-7.827, 7.874, 24.75], [-2.111, 6.185, 24.737], [-8.125, 12.171, 24.792]]}}], "notes_on_the_results": {"notes": ["in cells 1 and 2 the two interfaces together are rich in the semiconductor's anions, as the search could choose among a face's endings and add atoms; a real contact with fewer to draw on could have another barrier", "the chemical potentials given are in the middle of the range that the two crystals allow; the search could add or remove atoms at those, as if from a reservoir, and the interface energy includes what that gained; had the two crystals been their only source, with pure elements left over, the same cells would give about 0.5 J/m², or less if those elements reacted in turn", "in all of its cells the two crystals have mixed, so the interface isn't abrupt: the barrier there is that of the mixed layer found, and not of the contact's own crystal and face, and the interface energy includes the heat of that reaction, as far as this thin cell and short search let it go", "the calculated gap is 0.2 to 0.4 eV narrower than the measured one"]}, "run_times": ["structure search with the learned potential PET-MAD, 2 runs (160 to 180 atoms): 748 to 751 s each on 16 vCPUs (AMD EPYC).", "r²SCAN relaxation in our DFT code (160 atoms): 352 s on 16 vCPUs (AMD EPYC).", "r²SCAN single point in our DFT code (160 atoms): 428 s on 60 vCPUs (AMD EPYC).", "r²SCAN relaxation in our DFT code (180 atoms): 386 s on 60 vCPUs (AMD EPYC).", "r²SCAN single point in our DFT code (180 atoms): 355 s on 60 vCPUs (AMD EPYC)."]}